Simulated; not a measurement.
{"defect": "a vacancy of O", "place": "4.1 Å into the amorphous Al₂O₃ from interface 1, the upper As-terminated (001) face of In₀.₅Ga₀.₅As under Al₂O₃", "stack": "Al₂O₃ on As-terminated In₀.₅Ga₀.₅As(001)", "series": ["the O vacancy in a stack of Al₂O₃ on As-terminated In₀.₅Ga₀.₅As(001), by its depth at interface 1, the upper As-terminated (001) face of In₀.₅Ga₀.₅As under Al₂O₃"], "model": "The clean cell has 247 atoms and is 11.8 × 11.7 Å in the plane. It repeats 20 Å of In₀.₅Ga₀.₅As and 12 Å of amorphous Al₂O₃, with no vacuum. The cell is a periodic stack of 20 Å of In₀.₅Ga₀.₅As(001), at its own r²SCAN lattice in the plane, and 12 Å of amorphous Al₂O₃, of about 3.2 g/cm³. The alloy is ordered, with In and Ga in alternate planes that are normal to the interface. The channel's two faces have 13 As–Al and 4 As–H bonds, and 4 As–As between their own atoms. The film has just enough oxygen to close every shell. The learned potentials NEP89 and PET-MAD melted the film and cooled it over about 110 ps, with restraints that kept the faces' chosen bonds, the layers and a small dipole, and kept it from crystallising. It was chosen from several such quenches for a clean gap and a weak field in the channel, in r²SCAN. r²SCAN made and undid 12 defects in it, to let it settle, and relaxed its atoms and its period. A real interface has many local structures, and this is only one model. Its faces' As was allowed to bond to the film's metal but not to O, which sets a large dipole. Seven As atoms there are threefold. In HSE06 the film's bands, and probably its defects' levels with them, lie 1.7 eV lower against the channel than on a cation-terminated (001) face, and the barrier for electrons is 1.1 eV in place of 2.8. Measured barriers are nearer the latter.", "method": "Plane-wave PAW DFT in our DFT code, with waves that fade out about a cutoff of 510 eV and end at 561, the one k-point (¼, ¼, ¼) and 0.01 eV of Gaussian smearing. The meta-GGA r²SCAN and the screened hybrid HSE06 each relaxed all the atoms, at a fixed lattice. The learned potential PET-MAD, which knows no charge, relaxed 54 starts near this site and proposed 22 forms. Rough neutral single points, and then the relaxed states' orbitals, suggested which charges could be stable with the Fermi level between about -1.6 and 1.5 eV on HSE06's scale below. No charge past ±4 was tried, nor past ±2 in a cell that differs from the clean one only by an O atom or an added H. r²SCAN relaxed the likeliest forms, and some that were built by rule, with the charge +2, +1 or 0. In each charge that it held, it also relaxed any new form among the lowest two that another learned potential found from those forms and 32 or more distortions. That search had two rounds, whose starts and forms are counted together, repeats included. The second had more and other distortions, and handed up to twice as many forms to r²SCAN. HSE06 relaxed the lowest of them and further starts, with the charge 0. Each charge's lowest state was then solved again, in every functional, with a free spin and a search for lower electronic states. A charge counts only if it stays at the defect. Its periodic images are removed by this study's own solution of Komsa and Pasquarello's model, with a Gaussian charge and a fitted dipole between layers of calculated permittivity, lined up at the far atoms. As a check, HSE06 relaxed each state again in a cell of twice the area, without that search. A layer's band edges are calculated apart, in the same functional on a k-mesh, and lined up by the potential at its inner atoms. They are the bulk material's, and lack a thin layer's confinement, though a monolayer's are those of the lone sheet. A crystal's have r²SCAN's shift from spin–orbit coupling, which nothing else has, and a glass's lie in the tails of its bands. No energy has vibrations or temperature.", "known_errors": "Against 10 measured levels of dangling bonds at Si and SiC under SiO₂, HSE06 was 0.58 eV off on average (28% of the gap). That failed our check, as it did no better between like cases than predicting no change. On Si its +1/0 levels were on average 0.31 eV too low (28%), and its 0/−1 levels 0.13 eV too high (12%). On SiC those of a C adatom over a second-layer C, which may not be the measured centre, were 2.01 eV too high (62%). Against 46 measured levels of main-group defects in bulk crystals, placed in the middle of such stacks' channels, HSE06 gave a value for 43, and was 0.13 eV off on average (7% of the gap). That missed our marks, but beat predicting no change between like cases. Against 24 measured levels of transition metals placed likewise, HSE06 was 0.18 eV off on average (13% of the gap). That passed our check. Against 9 measured levels in insulators, which are less surely assigned, HSE06 gave a value for 7, and was 0.54 eV off on average (8% of the insulator's calculated gap), mostly too low. That missed our marks, but beat predicting no change between like cases. Against 36 measured valence offsets at insulators, HSE06 was 0.73 eV off on average (36% of their size), mostly too low. That missed our marks, but beat predicting no change between like cases. HSE06's isotropic hyperfine couplings were a median of 22% from 9 measured ones. That missed our marks, but beat predicting no change between like cases. This stack's HSE06 barrier for holes from In₀.₅Ga₀.₅As into amorphous Al₂O₃, as a mean over its interfaces, is 1.17 eV (44%) over one laboratory's measurement. This stack's HSE06 barrier for electrons from the valence edge of In₀.₅Ga₀.₅As into amorphous Al₂O₃, as a mean over its interfaces, is 1.76 eV (52%) under the median of 2 laboratories' measurements. A 4×4 k-mesh moved r²SCAN's formation energies of seven defects by up to 0.03 eV (about 1%) in a stack on Si that is 12 Å wide, and a Si vacancy's by 0.18 eV (about 5%) in one of 11 Å. The search for forms had one round unless the method says two, and it can miss a lower one, above all in a glass. After one round, a harder search put some charge over 0.1 eV lower in r²SCAN in 18 of 70 random defects, by 0.55 eV on average (19% of those formation energies) and up to 1.3. After two, a third round did so in 8 of 50 others, by 0.47 eV on average (23% of those formation energies) and up to 1.0. A state with fewer than two unpaired electrons had our DFT code's light search for lower electronic states, and its standard one lowered none of 180 such states. In 139 defects, VASP's r²SCAN levels on the same structures differed by 0.02 eV on average (0.8% of the first layer's HSE06 gap).", "notes": ["A cell of twice the area moves HSE06's energy of charge 0 by +0.17 eV, so the values aren't converged to better than that.", "In a cell of twice the area, charge 0 relaxed to other bonds, which is part of its change there.", "No vacancy was annealed. An ionic glass can close up around an ionised one, so charge +2 may reach lower forms, which would raise its levels. In two bulk cells of amorphous IGZO, anneals gained 0.5 to 0.9 eV, though much of that may have been the glass's own ageing.", "Other charges were tried only in r²SCAN, which gave none that HSE06 took up. This cell can't show a shallow level.", "The defect may have further levels in its own layer's wider gap, since a charge whose orbital lies in the bands of In₀.₅Ga₀.₅As can't be kept on it here."], "conventions": "Edges, levels and orbitals count from each functional's own valence edge of In₀.₅Ga₀.₅As, where that layer comes nearest to the defect. A formation energy has the Fermi level there, and exchanges atoms with O₂ molecules. Atoms keep their numbers in the clean stack. The near atoms' places count from the defect's centre, with z across the layers. Each is at its periodic image nearest that, so a bond may cross the cell's edge. An IAO charge is an atom's charge in our DFT code's intrinsic atomic orbitals.", "the_site_in_the_clean_stack_in_HSE06": {"atoms": [{"atom": "O168", "bonds_angstrom": ["Al 1.788", "Al 1.800", "Al 1.853"], "bond_angles_degrees": [93.0, 124.9, 128.1], "iao_charge": -0.91}], "distances_between_its_neighbours_angstrom": [2.64, 3.18, 3.29]}, "band_edges_eV": {"HSE06": {"In₀.₅Ga₀.₅As": {"valence": 0.0, "conduction": 0.52}, "amorphous Al₂O₃": {"valence": -3.9, "conduction": 1.53}}, "HISS": {"In₀.₅Ga₀.₅As": {"valence": 0.0, "conduction": 0.84}, "amorphous Al₂O₃": {"valence": -4.51, "conduction": 1.99}}, "TASK": {"In₀.₅Ga₀.₅As": {"valence": 0.0, "conduction": 0.83}, "amorphous Al₂O₃": {"valence": -3.62, "conduction": 2.5}}, "r²SCAN": {"In₀.₅Ga₀.₅As": {"valence": 0.0, "conduction": 0.19}, "amorphous Al₂O₃": {"valence": -3.25, "conduction": 1.12}}, "G₀W₀ from HSE06, in the bulk crystal, on HSE06's scale, with no like correction to the defect's levels": {"known_error": "G₀W₀'s edges aren't shown to be better than the hybrids'. It has no vertex terms or vibrations, its gap of Si is 1.41 eV, or 26% over the 1.12 measured at room temperature, and a start from r²SCAN made seven crystals' gaps 6 to 15% narrower.", "In₀.₅Ga₀.₅As": {"valence": -0.53, "conduction": 0.14}}}, "lowest held charges as the Fermi level rises through the gap of In₀.₅Ga₀.₅As": {"HSE06": ["0"], "HISS": ["0"], "TASK": ["0"], "r²SCAN": ["0"]}, "charge_states": [{"charge": "0", "formation_energy_eV": {"HSE06": 6.12, "HISS": 6.63, "r²SCAN": 6.51}, "in_HSE06": {"net_spin_moment_mu_B": 0, "atoms": [{"atom": "Al192", "bonds_angstrom": {"O164": 1.749, "O209": 1.77, "Al157": 2.612}, "bond_angles_degrees": [109.7, 119.3, 125.3], "iao_charge": 0.89, "iao_charge_in_the_clean_stack": 1.36}, {"atom": "Al210", "bonds_angstrom": {"O217": 1.798, "O243": 1.807, "O191": 1.822, "As104": 2.626}, "bond_angles_degrees": [92.9, 96.5, 98.6, 110.4, 118.3, 140.5], "iao_charge": 1.18, "iao_charge_in_the_clean_stack": 1.39}, {"atom": "Al157", "bonds_angstrom": {"O125": 1.809, "O137": 1.859, "O132": 1.875, "O154": 2.007, "Al192": 2.612}, "iao_charge": 1.0, "iao_charge_in_the_clean_stack": 1.31}, {"atom": "O137", "bonds_angstrom": {"Al178": 1.75, "Al138": 1.846, "Al157": 1.859}, "bond_angles_degrees": [91.2, 93.4, 151.6], "iao_charge": -0.91, "iao_charge_in_the_clean_stack": -0.89}], "distances_across_the_defect_angstrom": {"Al192–Al157": 2.61, "Al192–Al210": 4.01, "Al210–Al157": 4.62}, "new_bonds_angstrom": {"As104–Al210": 2.63, "Al118–O183": 1.93, "Al129–O206": 2.13, "O137–Al138": 1.85, "O167–Al173": 1.99, "O209–Al234": 2.0}, "broken_bonds_angstrom": {"O137–Al192": 3.06}, "largest_move_of_a_host_atom_angstrom": {"within 5 Å": 1.33, "beyond": 0.52}, "included_correction_for_periodic_images_eV": -0.03, "near_atoms_angstrom": {"Al192": [0.16, 0.49, 1.3], "Al157": [-1.43, -1.27, 0.2], "O132": [-0.5, -2.06, -1.22], "O164": [-0.07, 2.22, 1.27], "O191": [-0.37, 0.45, -2.67], "O209": [1.09, 0.03, 2.74], "O125": [-0.98, -2.45, 1.49], "Al210": [0.97, 1.66, -2.45], "O137": [-2.66, -0.69, 1.46], "O243": [0.04, 2.82, -1.42], "Al114": [-0.59, -1.33, -2.86], "O211": [2.12, -2.02, 1.41], "O229": [2.95, -0.74, -1.32], "O217": [2.48, 1.9, -1.5], "Al230": [2.77, -2.14, -0.27], "Al166": [0.64, -2.99, 1.9], "Al155": [0.53, 3.67, 0.05], "O154": [-3.07, -2.08, -0.63], "Al138": [-2.86, -2.4, 2.12], "Al178": [-4.28, -0.21, 1.92], "As104": [1.37, 2.28, -4.97]}}, "change of HSE06's formation energy in a cell of twice the area, eV": 0.17, "higher_forms_without_the_electronic_search": {"HSE06": [{"eV_higher": 0.04, "net_spin_moment_mu_B": 0, "new_bonds_angstrom": {"As104–Al210": 2.61, "O137–Al138": 1.92, "O139–Al158": 2.03}, "broken_bonds_angstrom": {"Al123–O204": 2.55, "O137–Al157": 2.63, "O139–Al155": 3.26, "Al184–O214": 2.61}}], "r²SCAN": [{"eV_higher": 0.09, "net_spin_moment_mu_B": 0, "new_bonds_angstrom": {"As104–Al210": 2.62, "Al118–O183": 1.94, "Al119–O228": 2.21, "Al129–O206": 2.16, "O137–Al138": 1.85, "O167–Al173": 1.98, "O209–Al234": 2.0}, "broken_bonds_angstrom": {"O137–Al192": 3.06, "Al171–O191": 3.03}}, {"eV_higher": 0.41, "net_spin_moment_mu_B": 0, "new_bonds_angstrom": {"Al192–Al210": 2.83}}]}}], "to_add_to_HSE06's_formation_energies_eV": {"with O from amorphous Al₂O₃ that is in equilibrium with the element Al": -5.0}, "charges_tried_and_not_held": {"r²SCAN": {"+2": "the charge or a change of bonds went elsewhere in the stack", "+1": "the charge or a change of bonds went elsewhere in the stack"}}, "agreement_of_the_functionals": {"formation_energies_of_one_sign": "1 of 1"}, "run_times": ["r²SCAN relaxation in our DFT code, 11 runs (246 to 247 atoms): 162 to 1,274 s each on 16 vCPUs (AMD EPYC, Intel Xeon).", "search of the defect's forms with the learned potential PET-MAD, 2 runs (246 atoms): 204 to 323 s each on 16 vCPUs (Intel Xeon).", "r²SCAN single point with a search for lower states in our DFT code, 2 runs (246 to 247 atoms): 108 to 298 s each on 32 vCPUs (AMD EPYC).", "r²SCAN rough single points on the proposed forms in our DFT code, 4 runs (246 atoms): 168 to 229 s each on 16 vCPUs (AMD EPYC, Intel Xeon 6975P-C).", "relaxations with a learned potential, and not DFT, 2 runs (246 atoms): 5 to 13 s each on one shared H100.", "HSE06 relaxation in our DFT code, 3 runs (246 to 247 atoms): 280 to 1,886 s each on 32 vCPUs (AMD EPYC, AMD EPYC 9755, Intel Xeon).", "HSE06 single point with a search for lower states in our DFT code (247 atoms): 54 s on one H200.", "HSE06 single point with a search for lower states in our DFT code (246 atoms): 59 s on one H100.", "HISS single point with a search for lower states in our DFT code (246 atoms): 71 s on one H100.", "HISS single point with a search for lower states in our DFT code (247 atoms): 81 s on one H200.", "TASK single point with a search for lower states in our DFT code (246 atoms): 38 s on one H100.", "TASK single point with a search for lower states in our DFT code (247 atoms): 102 s on 32 vCPUs (AMD EPYC).", "r²SCAN relaxation in our DFT code (247 atoms): 31 s on one H100.", "HSE06 relaxation in our DFT code (494 atoms): 60 s on one H200.", "HSE06 relaxation in our DFT code (493 atoms): 92 s on one H100."]}